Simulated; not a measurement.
{"formula": "Ba2GeS4", "space_group": "Ama2", "property": "spin–orbit splittings at the band edges", "method": {"name": "r²SCAN with spin–orbit coupling", "program": "dft", "known_error": "In our tests on 11 semiconductors with no atom heavier than tellurium, r²SCAN's split-off energies were typically 5% under the measured ones (in Carrier and Wei, arXiv:cond-mat/0403409), while its gaps are usually too narrow, and its spin splittings have had only one test against measurement (Sakano et al., arXiv:1205.3005)."}, "notes": ["The bands, and so the gap, were made self-consistent with spin–orbit coupling, with no atom moved.", "Coordinates of k are in the reciprocal axes of the conventional cell.", "The remaining notes are on the crystal's structure and ground state.", "The gap in r²SCAN+rVV10 is typically 20 to 30% too narrow, by our tests."], "values": {"r²SCAN_gap_without_the_coupling_eV": 3.03, "r²SCAN_gap_with_the_coupling_eV": 3.0, "valence_top_at": "Γ", "conduction_bottom_at": "zone-boundary point k = (0, 1, 0)", "valence_split_off_energy_eV": 0.11, "valence_spin_splitting_meV": 0, "valence_spin_splitting_coefficient_α_eV_Å": 0.15, "conduction_spin_splitting_meV": 0, "conduction_spin_splitting_coefficient_α_eV_Å": "under 0.05"}, "structure": {"cell": {"a": 10.172, "b": 10.58, "c": 7.438}, "sites": [["Ba", "4a", 0, 0, 0], ["Ba", "4b", 0.25, 0.1827, 0.4504], ["Ge", "4b", 0.25, 0.2799, 0.966], ["S", "4b", 0.25, 0.0922, 0.8302], ["S", "4b", 0.25, 0.4219, 0.7437], ["S", "8c", 0.0694, 0.2905, 0.1342]], "relaxed_in": "r²SCAN+rVV10", "starting_structure": "a calculated one from the Open Quantum Materials Database"}, "ground_state": {"method": "r²SCAN+rVV10", "program": "dft", "energy_above_hull_meV_per_atom": 50, "magnetic_order": "none"}, "notes_on_the_results": {"notes": ["Without the coupling, the valence edge at Γ has three levels within 77 meV. With it, the second pair of levels there lies 61 meV lower than the first, and the third 155 meV lower. That fits one threefold level which the crystal field has split, with a split-off energy of 111 meV, though the levels' orbitals weren't examined.", "Without the coupling, the conduction edge isn't a threefold level that lies clear of the other bands, so it gets no split-off energy.", "Spins at the valence edge: the band's two branches lie within 1 meV of each other. Near Γ they part by 2αk, with a linear coefficient α of 0.15 eV Å along [1 0 0] and next to nothing across it. The spins keep mostly to one axis, along [0 1 0]. Their component along it makes up 98% of their squared length, with each direction of k weighted by its splitting squared. Rashba's pattern makes up 65% of the spins' squared length, with the same weights.", "Spins at the conduction edge: the band's two branches lie within 1 meV of each other. Near the zone-boundary point k = (0, 1, 0) they have no splitting that is linear in k, or one with a coefficient under 0.05 eV Å. The fit gives about 0.009, which is too small to be resolved here.", "The remaining notes are on the crystal's structure and ground state.", "The crystal lies 50 meV per atom above another structure of this formula, one built by analogy with a form of Sr₂GeS₄, in space group P2_1/m.", "Another structure of this formula, a measured one (COD 1538526) in space group Pnma, lies 35 meV per atom below the crystal."]}, "run_times": {"this_property": ["r²SCAN single point, 2 runs (14 atoms): 11 s (32 k-points) and 17 s (96 k-points) on 4 vCPUs (AMD EPYC).", "r²SCAN single point with band energies (14 atoms, 32 k-points, bands at 54 k-points): 13 s on 16 vCPUs (AMD EPYC).", "r²SCAN single point with band energies (14 atoms, 32 k-points, bands at 8 k-points): 15 s on 4 vCPUs (AMD EPYC).", "r²SCAN+SOC single point with band energies (14 atoms, 32 k-points, with a search for the band edges over many further k-points): 55 s on 16 vCPUs (AMD EPYC).", "Together these used 21 vCPU-minutes."]}}